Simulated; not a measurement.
{"formula": "V4W3Rh", "space_group": "Pmmm", "property": "orbital make-up of the electronic states", "method": {"name": "r²SCAN, with Löwdin's projections of the states", "program": "our DFT code", "known_error": "In our tests on 61 crystals, our DFT code and VASP agreed within 0.05 eV on a centre and 1 point on a share nine times in ten, but another choice of orbitals often changes a share by 10 to 60% of itself, and typically moves a centre by 0.1 eV, or by 0.3 for an early metal's d and 0.7 for a metal's p."}, "notes": ["Our DFT code projects the states on free atoms' orbitals, made orthogonal by Löwdin's method, and our own script averages over energy, so counts and shares are approximate.", "A shell's centre is the mean energy of the middle 80% of its filled states, over all its element's atoms, and its marks are the means around their 10% and 90% points. Its count includes its share of the bonds, so a formally empty shell has one too.", "Energies are from the Fermi level, and states are counted down to −12 eV, or −17 for V 3d and W 5d. A shell may have gaps between its marks, so its centre is a mean and needn't be a level. Weight in a distant band can pull a mark far out, and the centre too.", "Densities of states are of both spins, and are converged to about 5%, except beside narrow peaks and in dips. Those at the Fermi level are averaged over about 0.1 eV, so beside a steep edge they take in its tail.", "The rest of the states lies in shells that aren't named, such as most elements' outer s, or in no orbital, as between the atoms. Most metals' empty p shells aren't projected on, so their neighbours' counts and shares take in part of that weight.", "These states are calculated without spin–orbit coupling, which would split W 5d."], "values": {"filled_shells": {"V 3d": {"electrons_per_atom": 3.9, "centre_eV": -2.08, "lower_mark_eV": -4.3, "upper_mark_eV": -0.6}, "W 5d": {"electrons_per_atom": 5.1, "centre_eV": -2.49, "lower_mark_eV": -4.5, "upper_mark_eV": -0.8}, "Rh 4d": {"electrons_per_atom": 8.2, "centre_eV": -3.73, "lower_mark_eV": -5.0, "upper_mark_eV": -1.8}}, "states_at_the_fermi_level_per_eV_per_atom": 0.63, "mean_states_per_eV_per_atom_in_ranges_from_the_fermi_level": {"−1.5 to 0 eV": 1.03, "−0.3 to 0 eV": 0.53, "0 to 0.3 eV": 0.73, "0 to 1.5 eV": 0.9}, "shares_at_the_fermi_level_percent": {"V 3d": 49, "W 5d": 24, "Rh 4d": 13, "the rest": 14}, "states_at_the_fermi_level_per_eV_per_atom_of_its_element": {"V 3d": 0.62, "W 5d": 0.41, "Rh 4d": 0.65}}, "structure": {"cell": {"a": 3.053, "b": 4.324, "c": 8.602}, "sites": [["V", "1a", 0, 0, 0], ["V", "1c", 0, 0, 0.5], ["V", "2r", 0, 0.5, 0.2499], ["W", "1f", 0.5, 0.5, 0], ["W", "2s", 0.5, 0, 0.2543], ["Rh", "1h", 0.5, 0.5, 0.5]], "relaxed_in": "r²SCAN", "starting_structure": "a calculated one from the Alexandria database"}, "ground_state": {"method": "r²SCAN", "program": "our DFT code", "energy_above_hull_meV_per_atom": 51, "magnetic_order": "none"}, "notes_on_the_results": {"notes": ["Within 1.5 eV of the Fermi level the density of states, per eV and atom and averaged over about 0.1 eV, is highest (1.59) at −1.00 eV. Within 1.5 eV of the Fermi level it is lowest (0.47) at −0.25 eV."]}, "run_times": {"this_property": ["Our DFT code, r²SCAN single point with density of states (8 atoms, 384 k-points, 2,520-point k-mesh for the density of states): 20 s on 16 vCPUs (AMD EPYC)."]}}